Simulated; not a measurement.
{"material": "Re(0001) on BaWO₄(001) (scheelite structure)", "family": "metal films on oxides and halides", "design": {"metal": "Re(0001)", "substrate": "BaWO4(001)"}, "interface": "Re(0001) on BaWO₄(001) (scheelite structure)", "metal_structure": "hcp", "model": "A clean film on a clean face, at 0 K. It is strained to a common cell with at least six of its atoms to a layer, and never to a smaller one or a multiple of that, even where the two lattices match, so it usually meets the face at many different sites. The work of adhesion is the work to part them, or twice the metal's surface energy if that is less. The contact angle follows from it by the Young–Dupré equation.", "method": "r²SCAN+rVV10 with PAW at 450 eV, in the DFT code. The learned potential PET-MAD searched for the face's reconstruction and the film's placing, and DFT relaxed the lowest that it found, with the ceramic's lower half held and the film's outer layers rigid. There is no dipole correction. Each material's crystal and surface energy, and an insulator's band edges, were calculated once beforehand, and aren't among this design's timed runs.", "check_against_measurements": {"summary": "The work of adhesion was compared with published wetting, mostly read at second hand (Harding 1970, Ogino 1973, Li 1992, Gladkikh 2015, and others). Nearly all is of liquid drops, whose works were divided by 0.78, the median ratio of the liquids' measured tensions to the calculated surface energies. On 46 pairs, changes were 0.73 J/m² off, against 0.84 for predicting none, but changes of substrate alone were no better than predicting none, and Fe, Co and Ni on silica came out about 1 J/m² too low. So the least change is supported only for a change of metal. A single contact angle, fitted to all pairs, does better, at 0.60. Pairs that reacted in the laboratory were left out, though some are allowed here, such as Ti on MgO. The angle was not scored, and the height and the barrier are unchecked. Three pairs that were found later, on Y₂O₃ and BaTiO₃, were missed by 0.4 to 0.6 J/m², and leave those figures nearly as they are. Only 16 of the listed crystals were compared, so the rest are unchecked, as are films of Sb, Bi and compounds.", "properties": {"work of adhesion": {"bar": "missed, with an error in a change of 0.73 J/m² where at most 0.45 was allowed, and 73% of signs right where 80% were needed", "least_change_taken_as_resolved": "0.8 J/m²"}}, "failed": {"a work of adhesion's change between two substrates": "an error in a change of 0.68 J/m², against a bar of 0.45 and 0.60 for predicting no change"}}, "warnings": ["There is no Hubbard U, and no spin unless the metal is a magnet, so electrons that pass to the oxide's cations are poorly described."], "work_of_adhesion_J_per_m2": 0.87, "work_to_part_J_per_m2": 0.87, "work_to_part_before_sides_relax_J_per_m2": 1.82, "work_to_part_by_PET_MAD_J_per_m2": 0.67, "given_back_as_sides_relax_J_per_m2": {"film": 0.22, "ceramic": 0.73}, "contact_angle_degrees": 137, "metal_surface_energy_J_per_m2": 3.21, "ceramic_surface_energy_mean_of_both_faces_J_per_m2": 0.58, "first_layer_above_highest_ceramic_atom_angstrom": 1.81, "first_layer_to_nearest_ceramic_atom": {"Re–O": {"least_angstrom": 2.15, "mean_angstrom": 2.72, "film_atoms": 15, "film_atoms_near_the_least": 8, "near_means_within_angstrom": 0.35}, "Re–Ba": {"least_angstrom": 3.21, "mean_angstrom": 3.84, "film_atoms": 15, "film_atoms_near_the_least": 3, "near_means_within_angstrom": 0.35}, "Re–W": {"least_angstrom": 2.78, "mean_angstrom": 3.64, "film_atoms": 15, "film_atoms_near_the_least": 4, "near_means_within_angstrom": 0.35}}, "in_the_top_angstrom_of_a_cell_of_the_bare_face": "2 O and 1 Ba", "area_angstrom2": 94.6, "film_principal_strains": [-0.0007, -0.0384], "angle_as_laid_between_film_shortest_in_plane_bond_and_face_shortest_repeat_degrees": 15.9, "k_mesh": [4, 2, 1], "electron_barrier_with_HSE06_edges_eV": 2.02, "ceramic_HSE06_gap_on_its_mesh_eV": 6.33, "barrier_range_over_the_middle_atoms_eV": 0.66, "barrier_definition": "The bulk's HSE06 conduction edge, lined up on the electrostatic potential at the slab's middle atoms, less the slab's r²SCAN+rVV10 Fermi level. The range is the span of those atoms' line-ups. That span is between single sites of a thin, relaxed slab, and isn't the mean's error. In 173 test designs the innermost atoms alone moved the mean by at most about 0.25 eV.", "bulk_HSE06_and_r2SCAN_edges_seconds_on_16_CPUs": 168, "crystals": ["BaWO₄ is indexed in I41/a, with a = 5.615 Å, c = 12.570 Å, as DFT relaxed it. It started from the Materials Project's entry mp-19048, which PET-MAD relaxed first."], "structure_relaxed_by_PET_MAD": {"cell_angstrom": [[5.615, 5.615, 0.0], [-11.23, 5.615, 0.0], [0.0, 0.0, 31.225]], "elements": ["O", "O", "O", "O", "O", "O", "Ba", "Ba", "Ba", "W", "W", "W", "O", "O", "O", "O", "O", "O", "O", "O", "O", "O", "O", "O", "Ba", "Ba", "Ba", "W", "W", "W", "O", "O", "O", "O", "O", "O", "O", "O", "O", "O", "O", "O", "Ba", "Ba", "Ba", "W", "W", "W", "O", "O", "O", "O", "O", "O", "O", "O", "O", "O", "O", "O", "Ba", "Ba", "Ba", "W", "W", "W", "O", "O", "O", "O", "O", "O", "Re", "Re", "Re", "Re", "Re", "Re", "Re", "Re", "Re", "Re", "Re", "Re", "Re", "Re", "Re", "Re", "Re", "Re", "Re", "Re", "Re", "Re", "Re", "Re", "Re", "Re", "Re", "Re", "Re", "Re", "Re", "Re", "Re", "Re", "Re", "Re", "Re", "Re", "Re", "Re", "Re", "Re", "Re", "Re", "Re", "Re", "Re", "Re", "Re", "Re", "Re", "Re", "Re", "Re", "Re", "Re", "Re", "Re", "Re", "Re"], "positions_angstrom": [[-0.798, 7.224, 5.5], [-6.413, 7.224, 5.5], [-0.798, 1.609, 5.5], [-4.819, 9.631, 5.501], [0.796, 4.017, 5.501], [-4.819, 4.017, 5.501], [-2.804, 5.615, 6.404], [-8.418, 5.615, 6.404], [2.811, 5.615, 6.404], [-5.612, 8.425, 6.517], [0.002, 2.81, 6.517], [-5.612, 2.81, 6.517], [-6.909, 3.636, 7.463], [-6.909, 9.251, 7.463], [-1.294, 3.636, 7.463], [-4.311, 7.596, 7.453], [1.304, 1.982, 7.453], [1.304, 7.596, 7.453], [-1.289, 6.356, 8.534], [-6.904, 6.356, 8.534], [-1.289, 0.741, 8.534], [-4.32, 10.49, 8.536], [1.295, 4.875, 8.536], [-4.32, 4.875, 8.536], [-2.807, 8.421, 9.549], [-8.422, 8.421, 9.549], [-2.807, 2.806, 9.549], [-5.613, 5.614, 9.524], [-11.228, 5.614, 9.524], [0.001, 5.614, 9.524], [-4.896, 6.906, 10.527], [0.719, 1.291, 10.527], [0.719, 6.906, 10.527], [-6.333, 4.324, 10.527], [-6.333, 9.938, 10.527], [-0.719, 4.324, 10.527], [-3.471, 9.864, 11.774], [2.101, 4.342, 11.774], [-3.524, 4.277, 11.762], [-2.093, 6.878, 11.781], [-7.771, 6.984, 11.787], [-2.087, 1.336, 11.747], [-5.62, 8.424, 12.677], [0.031, 2.801, 12.7], [-0.033, 8.424, 12.707], [-2.826, 5.58, 12.749], [-8.429, 5.612, 12.713], [2.829, 5.648, 12.735], [-4.143, 6.358, 13.664], [-9.763, 6.207, 13.728], [1.504, 6.307, 13.752], [-7.098, 5.005, 13.728], [4.145, 4.882, 13.66], [-1.51, 4.912, 13.776], [-4.066, 8.686, 15.382], [1.153, 3.042, 15.473], [-3.984, 3.749, 14.769], [-1.188, 8.107, 15.4], [-7.176, 8.147, 15.336], [-1.652, 1.888, 14.732], [-5.644, 5.759, 15.816], [-11.234, 5.491, 15.839], [0.023, 5.608, 15.906], [-2.686, 8.182, 16.378], [2.697, 3.009, 16.38], [-2.8, 2.82, 15.72], [-7.78, 4.236, 17.277], [2.917, 4.816, 16.688], [-1.799, 3.842, 16.797], [-2.908, 6.383, 16.727], [-8.876, 6.904, 17.269], [1.86, 7.375, 16.798], [-6.65, 12.315, 19.119], [-4.794, 14.249, 19.096], [-7.371, 14.956, 18.918], [-10.013, 15.723, 19.108], [-12.588, 16.386, 19.048], [-15.292, 17.278, 19.043], [-2.88, 16.068, 18.824], [-5.525, 16.823, 19.161], [-8.151, 17.617, 18.843], [-10.769, 18.345, 19.115], [-13.331, 19.013, 18.888], [-9.292, 13.088, 18.93], [-6.261, 19.414, 19.131], [-8.952, 20.282, 18.907], [-11.501, 20.921, 19.137], [-5.107, 12.687, 21.244], [-3.213, 14.573, 21.138], [-5.863, 15.3, 21.256], [-8.448, 16.09, 21.142], [-11.083, 16.813, 21.275], [-13.718, 17.568, 21.173], [-1.393, 16.446, 21.247], [-3.954, 17.187, 21.174], [-6.616, 17.942, 21.275], [-9.193, 18.696, 21.146], [-11.852, 19.421, 21.274], [-7.75, 13.482, 21.179], [-10.329, 14.185, 21.224], [-12.977, 14.964, 21.229], [-9.977, 21.301, 21.262], [-6.608, 12.332, 23.5], [-4.736, 14.203, 23.5], [-7.356, 14.952, 23.5], [-9.976, 15.701, 23.5], [-12.597, 16.449, 23.5], [-15.217, 17.198, 23.5], [-2.864, 16.075, 23.5], [-5.485, 16.824, 23.5], [-8.105, 17.572, 23.5], [-10.725, 18.321, 23.5], [-13.345, 19.07, 23.5], [-9.228, 13.08, 23.5], [-6.233, 19.444, 23.5], [-8.854, 20.192, 23.5], [-11.474, 20.941, 23.5], [-5.11, 12.706, 25.724], [-3.239, 14.578, 25.724], [-5.859, 15.326, 25.724], [-8.479, 16.075, 25.724], [-11.1, 16.824, 25.724], [-13.72, 17.572, 25.724], [-1.367, 16.449, 25.724], [-3.988, 17.198, 25.724], [-6.608, 17.947, 25.724], [-9.228, 18.695, 25.724], [-11.848, 19.444, 25.724], [-7.731, 13.455, 25.724], [-10.351, 14.203, 25.724], [-12.971, 14.952, 25.724], [-9.977, 21.315, 25.724]]}, "structure_relaxed_by_DFT": {"cell_angstrom": [[5.615, 5.615, 0.0], [-11.23, 5.615, 0.0], [0.0, 0.0, 31.225]], "elements": ["O", "O", "O", "O", "O", "O", "Ba", "Ba", "Ba", "W", "W", "W", "O", "O", "O", "O", "O", "O", "O", "O", "O", "O", "O", "O", "Ba", "Ba", "Ba", "W", "W", "W", "O", "O", "O", "O", "O", "O", "O", "O", "O", "O", "O", "O", "Ba", "Ba", "Ba", "W", "W", "W", "O", "O", "O", "O", "O", "O", "O", "O", "O", "O", "O", "O", "Ba", "Ba", "Ba", "W", "W", "W", "O", "O", "O", "O", "O", "O", "Re", "Re", "Re", "Re", "Re", "Re", "Re", "Re", "Re", "Re", "Re", "Re", "Re", "Re", "Re", "Re", "Re", "Re", "Re", "Re", "Re", "Re", "Re", "Re", "Re", "Re", "Re", "Re", "Re", "Re", "Re", "Re", "Re", "Re", "Re", "Re", "Re", "Re", "Re", "Re", "Re", "Re", "Re", "Re", "Re", "Re", "Re", "Re", "Re", "Re", "Re", "Re", "Re", "Re", "Re", "Re", "Re", "Re", "Re", "Re"], "positions_angstrom": [[-0.798, 7.224, 5.5], [-6.413, 7.224, 5.5], [-0.798, 1.609, 5.5], [-4.819, 9.631, 5.501], [0.796, 4.017, 5.501], [-4.819, 4.017, 5.501], [-2.804, 5.615, 6.404], [-8.418, 5.615, 6.404], [2.811, 5.615, 6.404], [-5.612, 8.425, 6.517], [0.002, 2.81, 6.517], [-5.612, 2.81, 6.517], [-6.909, 3.636, 7.463], [-6.909, 9.251, 7.463], [-1.294, 3.636, 7.463], [-4.311, 7.596, 7.453], [1.304, 1.982, 7.453], [1.304, 7.596, 7.453], [-1.289, 6.356, 8.534], [-6.904, 6.356, 8.534], [-1.289, 0.741, 8.534], [-4.32, 10.49, 8.536], [1.295, 4.875, 8.536], [-4.32, 4.875, 8.536], [-2.807, 8.421, 9.549], [-8.422, 8.421, 9.549], [-2.807, 2.806, 9.549], [-5.613, 5.614, 9.524], [-11.228, 5.614, 9.524], [0.001, 5.614, 9.524], [-4.896, 6.906, 10.527], [0.719, 1.291, 10.527], [0.719, 6.906, 10.527], [-6.333, 4.324, 10.527], [-6.333, 9.938, 10.527], [-0.719, 4.324, 10.527], [-3.474, 9.867, 11.71], [2.12, 4.374, 11.711], [-3.539, 4.274, 11.689], [-2.098, 6.847, 11.712], [-7.738, 6.964, 11.704], [-2.044, 1.334, 11.681], [-5.593, 8.407, 12.745], [0.08, 2.811, 12.717], [-0.032, 8.398, 12.721], [-2.82, 5.553, 12.698], [-8.401, 5.604, 12.649], [2.87, 5.658, 12.69], [-4.109, 6.349, 13.632], [-9.715, 6.221, 13.673], [1.548, 6.312, 13.714], [-7.072, 4.991, 13.657], [4.167, 4.863, 13.614], [-1.474, 4.908, 13.701], [-4.008, 8.791, 15.205], [1.217, 3.111, 15.324], [-3.916, 3.735, 14.596], [-1.096, 8.081, 15.327], [-7.092, 8.058, 15.208], [-1.592, 1.854, 14.618], [-5.612, 5.671, 15.774], [-11.162, 5.504, 15.773], [0.043, 5.597, 15.833], [-2.663, 8.197, 16.227], [2.77, 2.986, 16.228], [-2.762, 2.798, 15.588], [-7.802, 4.251, 17.123], [3.068, 4.786, 16.559], [-1.809, 3.841, 16.667], [-2.99, 6.416, 16.555], [-8.893, 6.932, 17.104], [1.876, 7.383, 16.658], [-6.656, 12.305, 19.065], [-4.802, 14.25, 19.022], [-7.4, 14.945, 18.89], [-10.019, 15.725, 19.039], [-12.614, 16.375, 18.994], [-15.288, 17.284, 18.954], [-2.916, 16.06, 18.678], [-5.512, 16.817, 19.044], [-8.172, 17.611, 18.703], [-10.794, 18.349, 19.023], [-13.351, 19.006, 18.803], [-9.292, 13.097, 18.867], [-6.278, 19.378, 19.025], [-8.974, 20.304, 18.766], [-11.509, 20.913, 19.06], [-5.14, 12.682, 21.139], [-3.25, 14.569, 21.008], [-5.88, 15.304, 21.112], [-8.477, 16.095, 21.036], [-11.108, 16.813, 21.148], [-13.748, 17.568, 21.057], [-1.441, 16.433, 21.088], [-3.998, 17.2, 21.051], [-6.641, 17.935, 21.103], [-9.23, 18.698, 20.998], [-11.886, 19.421, 21.119], [-7.777, 13.476, 21.081], [-10.366, 14.193, 21.108], [-13.02, 14.949, 21.067], [-10.013, 21.314, 21.111], [-6.65, 12.345, 23.411], [-4.779, 14.216, 23.411], [-7.399, 14.965, 23.411], [-10.019, 15.714, 23.411], [-12.639, 16.462, 23.411], [-15.26, 17.211, 23.411], [-2.907, 16.088, 23.411], [-5.527, 16.837, 23.411], [-8.148, 17.585, 23.411], [-10.768, 18.334, 23.411], [-13.388, 19.083, 23.411], [-9.271, 13.094, 23.411], [-6.276, 19.457, 23.411], [-8.896, 20.206, 23.411], [-11.516, 20.954, 23.411], [-5.153, 12.719, 25.636], [-3.282, 14.591, 25.636], [-5.902, 15.34, 25.636], [-8.522, 16.088, 25.636], [-11.142, 16.837, 25.636], [-13.762, 17.585, 25.636], [-1.41, 16.462, 25.636], [-4.03, 17.211, 25.636], [-6.65, 17.96, 25.636], [-9.271, 18.708, 25.636], [-11.891, 19.457, 25.636], [-7.773, 13.468, 25.636], [-10.394, 14.216, 25.636], [-13.014, 14.965, 25.636], [-10.019, 21.328, 25.636]]}, "notes_on_the_results": {"warnings": ["The ceramic's top, from which the height is taken, is at its highest O, and 0.41 Å above the bare face's. Of the atoms in its outer 1 Å, 2 of 6 O have risen by 0.39 to 0.41 Å, 2 of 2 W have risen by 0.53 to 0.54 Å and 2 of 6 O have sunk by 0.15 to 0.16 Å. The rest have kept their heights within 0.1 Å."]}, "run_times": ["search of a film's placings with PET-MAD (132 atoms): 421 s on 16 vCPUs (AMD EPYC).", "r²SCAN+rVV10 relaxation of a slab, 5 runs (60 to 132 atoms): 58 to 1,509 s each on 16 vCPUs (AMD EPYC, Intel Xeon).", "r²SCAN+rVV10 levels of a slab (132 atoms): 139 s on 16 vCPUs (AMD EPYC)."]}